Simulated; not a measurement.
{"series": "A free film of tetragonal (P4₂/nmc) ZrO2 with (101) faces, with its lattice free, bare", "what_changes": "the thickness", "about": "These values are gathered from the members' own records, and the series may have further members that aren't given here. A pair of members is compared in the methods that have both. The methods disagree on it if two put it in opposite orders, each by more than any stated margin, and it's otherwise too close to tell if one is within that margin. Signs are counted likewise. A percentage is null where the mean size is within the margin. Agreement between methods doesn't show that they're right.", "quantities": [{"quantity": "the mean surface energy of its two faces, in J/m²", "methods_and_checks": ["Single points, in VASP unless another code is named, on r²SCAN+rVV10 structures that the learned potential PET-MAD searched, at 0 K with static nuclei. One-shot HSE06 is HSE06's energy and levels on r²SCAN+rVV10's orbitals, without self-consistency. r²SCAN+rVV10's bare surface energies, as means over Wulff shapes, against 17 measured on oxides, nearly all by calorimetry on powders: 28% off on average (our mark is 25%), and 7 are too large in size; the changes between them are 79% off (mark 50%), and 37 of 49 go the right way. This missed our marks. The measurements disagree too: monoclinic ZrO2 has 3.45 J/m² by its heat of solution (Radha et al., 2009), and 1.93 by that of adsorbing water (Drazin and Castro, 2015). r²SCAN+rVV10's shifts of the outer atoms, against 18 from diffraction on TiO2, Al2O3, MgO and ZnO: 64% off on average (our mark is 40%), and 12 are too large in size; 16 of 18 have the right sign. This missed our marks. A search with twice the effort, from another seed, found a lower form, by over 0.02 J/m², in 0 of 40 bare films that keep their phase. The largest gain was 0.00 J/m², or 0% of their mean surface energy. The records give the forms so found, but a film with no such start may have missed as much."], "members": [{"member": "2 layers", "note": "It has left its phase, as it was cut."}, {"member": "3 layers", "note": "It has left its phase, as it was cut, and its middle fits the cubic (Fm-3m) crystal."}, {"member": "5 layers", "r²SCAN+rVV10": 1.318, "r²SCAN": 1.126, "PBEsol": 1.025, "LDA": 1.157, "one-shot HSE06": 1.002}, {"member": "8 layers", "r²SCAN+rVV10": 1.369, "r²SCAN": 1.175, "PBEsol": 1.072, "LDA": 1.205, "one-shot HSE06": 1.048}], "agreement": {"margin": 0.02, "all methods": {"on_each_member's_sign": {"agree": 2, "disagree": 0}, "on_each_pair's_order": {"agree": 1, "disagree": 0}}, "r²SCAN against r²SCAN+rVV10": {"on_each_member's_sign": {"agree": 2, "disagree": 0}, "on_each_pair's_order": {"agree": 1, "disagree": 0}, "mean_difference": -0.193, "mean_absolute_difference_as_percent_of_the_mean_size": 14.4, "mean_absolute_difference_in_changes_between_members_as_percent_of_their_mean_size": 3.9}, "PBEsol against r²SCAN+rVV10": {"on_each_member's_sign": {"agree": 2, "disagree": 0}, "on_each_pair's_order": {"agree": 1, "disagree": 0}, "mean_difference": -0.295, "mean_absolute_difference_as_percent_of_the_mean_size": 22.0, "mean_absolute_difference_in_changes_between_members_as_percent_of_their_mean_size": 7.8}, "LDA against r²SCAN+rVV10": {"on_each_member's_sign": {"agree": 2, "disagree": 0}, "on_each_pair's_order": {"agree": 1, "disagree": 0}, "mean_difference": -0.162, "mean_absolute_difference_as_percent_of_the_mean_size": 12.1, "mean_absolute_difference_in_changes_between_members_as_percent_of_their_mean_size": 5.9}, "one-shot HSE06 against r²SCAN+rVV10": {"on_each_member's_sign": {"agree": 2, "disagree": 0}, "on_each_pair's_order": {"agree": 1, "disagree": 0}, "mean_difference": -0.319, "mean_absolute_difference_as_percent_of_the_mean_size": 23.7, "mean_absolute_difference_in_changes_between_members_as_percent_of_their_mean_size": 9.8}}}, {"quantity": "the film's energy over the compound's usual crystal, in meV per cation", "methods_and_checks": ["Single points, in VASP unless another code is named, on r²SCAN+rVV10 structures that the learned potential PET-MAD searched, at 0 K with static nuclei. One-shot HSE06 is HSE06's energy and levels on r²SCAN+rVV10's orbitals, without self-consistency. r²SCAN+rVV10's bare surface energies, as means over Wulff shapes, against 17 measured on oxides, nearly all by calorimetry on powders: 28% off on average (our mark is 25%), and 7 are too large in size; the changes between them are 79% off (mark 50%), and 37 of 49 go the right way. This missed our marks. The measurements disagree too: monoclinic ZrO2 has 3.45 J/m² by its heat of solution (Radha et al., 2009), and 1.93 by that of adsorbing water (Drazin and Castro, 2015). r²SCAN+rVV10's shifts of the outer atoms, against 18 from diffraction on TiO2, Al2O3, MgO and ZnO: 64% off on average (our mark is 40%), and 12 are too large in size; 16 of 18 have the right sign. This missed our marks. A search with twice the effort, from another seed, found a lower form, by over 0.02 J/m², in 0 of 40 bare films that keep their phase. The largest gain was 0.00 J/m², or 0% of their mean surface energy. The records give the forms so found, but a film with no such start may have missed as much."], "members": [{"member": "2 layers", "note": "It has left its phase, as it was cut.", "r²SCAN+rVV10": 804.3, "r²SCAN": 694.7, "PBEsol": 633.0, "LDA": 708.1, "one-shot HSE06": 625.0, "HSE06": 623.0}, {"member": "3 layers", "note": "It has left its phase, as it was cut, and its middle fits the cubic (Fm-3m) crystal.", "r²SCAN+rVV10": 631.9, "r²SCAN": 564.1, "PBEsol": 514.6, "LDA": 549.8, "one-shot HSE06": 521.1, "HSE06": 518.0}, {"member": "5 layers", "r²SCAN+rVV10": 434.9, "r²SCAN": 399.4, "PBEsol": 369.7, "LDA": 383.2, "one-shot HSE06": 380.9}, {"member": "8 layers", "r²SCAN+rVV10": 303.8, "r²SCAN": 288.1, "PBEsol": 268.8, "LDA": 268.5, "one-shot HSE06": 282.5}], "agreement": {"margin": 7.0, "all methods": {"on_each_member's_sign": {"agree": 4, "disagree": 0}, "on_each_pair's_order": {"agree": 6, "disagree": 0}}, "r²SCAN against r²SCAN+rVV10": {"on_each_member's_sign": {"agree": 4, "disagree": 0}, "on_each_pair's_order": {"agree": 6, "disagree": 0}, "mean_difference": -57.1, "mean_absolute_difference_as_percent_of_the_mean_size": 10.5, "mean_absolute_difference_in_changes_between_members_as_percent_of_their_mean_size": 18.5}, "PBEsol against r²SCAN+rVV10": {"on_each_member's_sign": {"agree": 4, "disagree": 0}, "on_each_pair's_order": {"agree": 6, "disagree": 0}, "mean_difference": -97.2, "mean_absolute_difference_as_percent_of_the_mean_size": 17.9, "mean_absolute_difference_in_changes_between_members_as_percent_of_their_mean_size": 27.1}, "LDA against r²SCAN+rVV10": {"on_each_member's_sign": {"agree": 4, "disagree": 0}, "on_each_pair's_order": {"agree": 6, "disagree": 0}, "mean_difference": -66.3, "mean_absolute_difference_as_percent_of_the_mean_size": 12.2, "mean_absolute_difference_in_changes_between_members_as_percent_of_their_mean_size": 12.5}, "one-shot HSE06 against r²SCAN+rVV10": {"on_each_member's_sign": {"agree": 4, "disagree": 0}, "on_each_pair's_order": {"agree": 6, "disagree": 0}, "mean_difference": -91.3, "mean_absolute_difference_as_percent_of_the_mean_size": 16.8, "mean_absolute_difference_in_changes_between_members_as_percent_of_their_mean_size": 31.3}, "HSE06 against r²SCAN+rVV10": {"on_each_member's_sign": {"agree": 2, "disagree": 0}, "on_each_pair's_order": {"agree": 1, "disagree": 0}, "mean_difference": -148.0, "mean_absolute_difference_as_percent_of_the_mean_size": 20.6, "mean_absolute_difference_in_changes_between_members_as_percent_of_their_mean_size": 39.1}}}, {"quantity": "the film's gap, in eV", "methods_and_checks": ["Single points, in VASP unless another code is named, on r²SCAN+rVV10 structures that the learned potential PET-MAD searched, at 0 K with static nuclei. One-shot HSE06 is HSE06's energy and levels on r²SCAN+rVV10's orbitals, without self-consistency. The crystals' ionisation energies in HSE06, one-shot or self-consistent, against 9 from photoemission on oxides and GaN: 7% off on average (our mark is 10%), and 3 are too large in size; the changes between them are 71% off (mark 50%), and 24 of 27 go the right way. This missed our marks. A search with twice the effort, from another seed, found a lower form, by over 0.02 J/m², in 0 of 40 bare films that keep their phase. The largest gain was 0.00 J/m², or 0% of their mean surface energy. The records give the forms so found, but a film with no such start may have missed as much. One-shot gaps are wider than self-consistent ones by 10% in TiO2, 32% in CeO2, and within 5% of them in our other compounds that had both."], "members": [{"member": "2 layers", "note": "It has left its phase, as it was cut.", "r²SCAN+rVV10": 4.59, "one-shot HSE06": 5.8, "HSE06": 5.71}, {"member": "3 layers", "note": "It has left its phase, as it was cut, and its middle fits the cubic (Fm-3m) crystal.", "r²SCAN+rVV10": 4.35, "one-shot HSE06": 5.57, "HSE06": 5.47}, {"member": "5 layers", "r²SCAN+rVV10": 4.33, "one-shot HSE06": 5.55}, {"member": "8 layers", "r²SCAN+rVV10": 4.26, "one-shot HSE06": 5.49}], "agreement": {"margin": 0.05, "all methods": {"on_each_member's_sign": {"agree": 4, "disagree": 0}, "on_each_pair's_order": {"agree": 5, "disagree": 0, "too_close_to_tell": 1}}, "one-shot HSE06 against r²SCAN+rVV10": {"on_each_member's_sign": {"agree": 4, "disagree": 0}, "on_each_pair's_order": {"agree": 5, "disagree": 0, "too_close_to_tell": 1}, "mean_difference": 1.22, "mean_absolute_difference_as_percent_of_the_mean_size": 27.8, "mean_absolute_difference_in_changes_between_members_as_percent_of_their_mean_size": 5.9}, "HSE06 against r²SCAN+rVV10": {"on_each_member's_sign": {"agree": 2, "disagree": 0}, "on_each_pair's_order": {"agree": 1, "disagree": 0}, "mean_difference": 1.12, "mean_absolute_difference_as_percent_of_the_mean_size": 25.1, "mean_absolute_difference_in_changes_between_members_as_percent_of_their_mean_size": 0.0}}}, {"quantity": "the crystal's ionisation energy through the film's faces, as their mean, in eV", "methods_and_checks": ["Single points, in VASP unless another code is named, on r²SCAN+rVV10 structures that the learned potential PET-MAD searched, at 0 K with static nuclei. One-shot HSE06 is HSE06's energy and levels on r²SCAN+rVV10's orbitals, without self-consistency. The crystals' ionisation energies in HSE06, one-shot or self-consistent, against 9 from photoemission on oxides and GaN: 7% off on average (our mark is 10%), and 3 are too large in size; the changes between them are 71% off (mark 50%), and 24 of 27 go the right way. This missed our marks. A search with twice the effort, from another seed, found a lower form, by over 0.02 J/m², in 0 of 40 bare films that keep their phase. The largest gain was 0.00 J/m², or 0% of their mean surface energy. The records give the forms so found, but a film with no such start may have missed as much. One-shot gaps are wider than self-consistent ones by 10% in TiO2, 32% in CeO2, and within 5% of them in our other compounds that had both."], "members": [{"member": "2 layers", "note": "It has left its phase, as it was cut."}, {"member": "3 layers", "note": "It has left its phase, as it was cut, and its middle fits the cubic (Fm-3m) crystal."}, {"member": "5 layers", "r²SCAN+rVV10": 7.73, "one-shot HSE06": 8.44}, {"member": "8 layers", "r²SCAN+rVV10": 7.64, "one-shot HSE06": 8.36}], "agreement": {"margin": 0.05, "one-shot HSE06 against r²SCAN+rVV10": {"on_each_member's_sign": {"agree": 2, "disagree": 0}, "on_each_pair's_order": {"agree": 1, "disagree": 0}, "mean_difference": 0.715, "mean_absolute_difference_as_percent_of_the_mean_size": 9.3, "mean_absolute_difference_in_changes_between_members_as_percent_of_their_mean_size": 11.1}}}, {"quantity": "the mean strain of the free lattice, in per cent", "methods_and_checks": ["Single points, in VASP unless another code is named, on r²SCAN+rVV10 structures that the learned potential PET-MAD searched, at 0 K with static nuclei. One-shot HSE06 is HSE06's energy and levels on r²SCAN+rVV10's orbitals, without self-consistency. It hasn't been checked against measurements. A search with twice the effort, from another seed, found a lower form, by over 0.02 J/m², in 0 of 40 bare films that keep their phase. The largest gain was 0.00 J/m², or 0% of their mean surface energy. The records give the forms so found, but a film with no such start may have missed as much."], "members": [{"member": "2 layers", "note": "It has left its phase, as it was cut.", "r²SCAN+rVV10": -5.83}, {"member": "3 layers", "note": "It has left its phase, as it was cut, and its middle fits the cubic (Fm-3m) crystal.", "r²SCAN+rVV10": -4.39}, {"member": "5 layers", "r²SCAN+rVV10": -2.89}, {"member": "8 layers", "r²SCAN+rVV10": -1.92}]}]}